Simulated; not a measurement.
{"step": "Rh(cyclo[C(CH2)CHCHCHCH])* → Rh* + cyclo[C(CH2)CHCHCHCH]*", "face": "Rh(111)", "about": "Part of a network of reactions for the thermal atomic layer deposition of Rh on itself. The slab was cut from the crystal at rev-vdW-DF2's lattice (a = 3.811 Å), and is 6.6 Å thick, with its lowest 50% of atoms held. In rev-vdW-DF2's tests of this slab with Cl, CO and an adatom, a finer k-mesh than the energies' moved an energy of adsorption by up to 0.01 eV (0.6%), a wider cell (where the site was the same) by 0.04 eV (2.1%), and more held layers by 0.06 eV (3.0%), where the percentages are of those energies' mean size. The clean slab has no moment in rev-vdW-DF2, but r²SCAN+rVV10 has a magnetic state that is 3 meV an atom lower, which isn't used.", "method": "Plane-wave PAW DFT in our DFT code. rev-vdW-DF2 made the structures and vibrations, from starts that learned potentials proposed, and r²SCAN+rVV10, optB88-vdW and RPBE are single points on those structures. optB88-vdW is close kin to rev-vdW-DF2, so their agreement shows little, and RPBE has no dispersion, so it binds large fragments too weakly. A star marks what is adsorbed. Each fragment is alone in its cell on a clean face, where a film that grows is crowded and rough. Energies are electronic, with no zero-point energy unless they say so. The slab is Rh64, with its lowest 32 atoms held, in a cell of 1.01 nm² by 22.5 Å, with a dipole correction. Its k-mesh is 2×2 shifted for structures and 3×3 shifted for energies, which are extrapolated from a Gaussian smearing of 0.2 eV. Each energy had a search for lower electronic states. rev-vdW-DF2's also tested for a magnet, and the other methods have spin only where it found one. Wavenumbers are with the slab held still, so by the reduced mass the stretch of a bond to one of its atoms is too low, by up to about half where that atom is much the lighter. Reactants and products are each at their lowest found, and apart, from runs that aren't among those timed here. Atoms count as bonded within 1.22 times the sum of their covalent radii plus 0.1 Å, and hollows of different stacking aren't told apart.", "search": "The learned potential PET-MAD began 32 scans, and refined the lowest, which it also tried at 24 other places. Another learned potential climbed from 32 copies of the lowest tops. DFT tried 3 of the lowest paths, and a lower one may exist. Moves between sites and conformers are taken to be faster than the step. One calculator jumped between all these structures, which is the likely cause of any warning on its trajectory's energy.", "known_errors": ["Against 15 barriers of small molecules on Ru, Rh, Ir and NiAl, derived from measurements (three are those of functionals that match molecular beams, one of them RPBE), the mean absolute error was 0.41 eV (46% of the mean size) in rev-vdW-DF2, 0.50 (55%) in r²SCAN+rVV10, 0.35 (39%) in optB88-vdW and 0.16 (18%) in RPBE. On average rev-vdW-DF2 put the 7 from the gas 0.56 eV (77%) too low, the 5 splittings on the surface 0.29 eV (31%) too low and the 3 recombinations 0.28 eV (22%) too high. In rev-vdW-DF2, 29 differences between them of over 0.2 eV (0.87 on average) were 58% off, and 86% had the right sign. So rev-vdW-DF2 missed our pass mark (0.2 eV and 25%, with differences under 50% off and 85% right in sign). RPBE met it. Trends between faces are barely tested. No measured case had a halogen, a precursor or a large ligand, or was on Mo or a silicide.", "In all 26 whole reactions that were checked against tabulated enthalpies (of metal halides, carbonyls and RuO₄), all four methods put the way from the gaseous precursor to the film too far uphill, by a mean 1.6 to 1.9 eV a molecule (47% to 57% of the mean size). Their spread doesn't show this error, and how it's shared among the steps is unknown.", "A random 162 steps were searched again on PET-MAD alone, about three times as hard and from another seed. In rev-vdW-DF2 its top was over 0.1 eV lower (about 14% of a typical barrier) in 24, and that much higher in 11. Only 10 of the lower ones were converged saddles that lead to the products, and those were at most 0.5 eV lower.", "As a test of the program alone, VASP made r²SCAN+rVV10 single points on the same structures for 1099 steps of smaller fragments without spin. Its barriers differed from our DFT code's by a mean 0.004 eV (0.6% of their mean size), and by at most 0.03."], "outcome": "The top is a saddle that was converged on DFT's forces, with a negative curvature along its mode. DFT relaxations from its two sides gave the structures before and after it. Those could stop at 0.05 eV/Å, so either may be a shelf and no true minimum.", "top_above_the_reactants_eV": {"rev-vdW-DF2": 0.4, "r²SCAN+rVV10": 0.41, "optB88-vdW": 0.39, "RPBE": 0.47, "range": "0.08 eV, 19% of their mean size (0.02 eV without RPBE)"}, "reaction_energy_eV": {"rev-vdW-DF2": 0.0, "r²SCAN+rVV10": 0.04, "optB88-vdW": -0.03, "RPBE": 0.02, "range": "0.07 eV, of values near zero (0.07 eV without RPBE)", "signs": "too near zero to tell"}, "rates": {"about": "By transition-state theory, at kT/h over the highest in free energy of the top and the two sides, with no tunnelling, diffusion or count of equivalent paths. Where two fragments meet, a constant is per site, and is to be multiplied by both coverages. The adsorbate's atoms vibrate harmonically on a rigid slab, with imaginary modes and those under 50 cm⁻¹ raised to that, which understates the entropy of what is loosely bound.", "°C": [200, 300, 400], "forward": {"rev-vdW-DF2_zero_point_change_to_the_top_eV": -0.02, "rev-vdW-DF2_prefactor_over_the_top_at_300_°C_per_s": "6.8e+12", "log10_rate_constant_per_s": {"rev-vdW-DF2": [8.7, 9.5, 10.0], "r²SCAN+rVV10": [8.6, 9.3, 9.9], "optB88-vdW": [8.9, 9.6, 10.1], "RPBE": [8.0, 8.9, 9.5], "range": [0.9, 0.7, 0.6], "range_without_RPBE": [0.3, 0.3, 0.2]}}, "backward": {"rev-vdW-DF2_zero_point_change_to_the_top_eV": -0.03, "rev-vdW-DF2_prefactor_over_the_top_at_300_°C_per_s": "3.8e+12", "log10_rate_constant_per_s": {"rev-vdW-DF2": [8.7, 9.4, 9.9], "r²SCAN+rVV10": [8.9, 9.5, 10.0], "optB88-vdW": [8.4, 9.2, 9.7], "RPBE": [8.1, 8.9, 9.5], "range": [0.8, 0.6, 0.5], "range_without_RPBE": [0.5, 0.3, 0.3]}}}, "in_rev-vdW-DF2": {"apart": {"Rh(cyclo[C(CH2)CHCHCHCH])*": "Rh to 4 Rh; C to 1 Rh (×5)", "Rh*": "Rh to 3 Rh", "cyclo[C(CH2)CHCHCHCH]*": "C to 1 Rh (×5)"}, "along_the_path": {"before": {"eV_against_the_top_on_the_structures_mesh": -0.18, "parting_Rh1–C2_Å": 2.05, "bonded": "Rh to 3 Rh; C to 1 Rh (×4)"}, "top": {"eV_against_the_top_on_the_structures_mesh": 0.0, "parting_Rh1–C2_Å": 2.41, "bonded": "Rh to 3 Rh; C to 1 Rh (×5)"}, "after": {"eV_against_the_top_on_the_structures_mesh": -0.28, "parting_Rh1–C2_Å": 3.61, "bonded": "Rh to 3 Rh; C to 1 Rh (×5)"}}, "at_the_top": {"bonds_to_the_slab_Å": {"Rh1–Rh(s)": [2.44, 2.44, 2.63], "C2–Rh(s)": [2.2], "C6–Rh(s)": [2.11], "C8–Rh(s)": [2.21], "C10–Rh(s)": [2.21], "C12–Rh(s)": [2.11]}, "own_bonds_Å": {"Rh1–C2": 2.41, "C2–C5": 1.46, "C5–C6": 1.46, "C6–C8": 1.48, "C8–C10": 1.44, "C5–C12": 1.46, "C10–C12": 1.48}, "bader_charge_e": -0.21, "bader_charges_e": {"Rh1": 0.06, "C2": -0.15, "C5": -0.05, "C6": -0.09, "C8": -0.09, "C10": -0.09, "C12": -0.09}, "work_function_eV": {"clean": 5.43, "with_it": 4.21}, "d_band_centre_of_the_bonded_atoms_when_clean_eV": -1.77, "largest_move_of_a_slab_atom_Å": 0.23, "wavenumbers_cm-1": "32 78 97 101 112 184 303 306 323 389 396 585 602 617 690 749 764 772 809 868 872 941 943 960 1018 1029 1158 1204 1268 1304 1314 1365 1386 2877 2952 3049 3053 3083 3095", "structure_Å": "Rh1 0.00 0.00 1.93; C2 -2.06 -1.16 2.40; H3 -2.26 -0.20 2.90; H4 -1.32 -1.79 2.93; C5 -3.30 -1.89 2.15; C6 -3.44 -3.34 2.12; H7 -2.69 -3.99 2.59; C8 -4.88 -3.65 2.19; H9 -5.25 -4.59 2.61; C10 -5.61 -2.42 2.20; H11 -6.60 -2.29 2.62; C12 -4.64 -1.30 2.12; H13 -4.84 -0.34 2.60; Rh(s) 1.02 -1.08 -0.01; Rh(s) -0.43 1.41 -0.01; Rh(s) -1.74 -1.00 0.23; Rh(s) -3.07 -3.38 0.04; Rh(s) -5.78 -3.34 0.20; Rh(s) -4.48 -0.97 0.04"}}, "doubts": ["Some of these results are doubtful; see the notes after them."], "notes_on_the_results": {"doubts": ["Rh(cyclo[C(CH2)CHCHCHCH])* has a ring that lies on the slab, and holds its Rh by only one carbon, so it's well on the way to splitting.", "On a rigid slab the saddle has no imaginary mode, so its lowest one is left out of the rates."]}, "run_times": ["a search for a fragment's poses with the learned potential PET-MAD (77 atoms): 697 s on 16 vCPUs (AMD EPYC).", "a search for a step's saddles with the learned potential PET-MAD (77 atoms): 654 s on 16 vCPUs (AMD EPYC).", "rev-vdW-DF2 search for a saddle and its ends in our DFT code, with the learned potential PET-MAD choosing the steps (77 atoms): 841 s on 16 vCPUs (AMD EPYC).", "rev-vdW-DF2 relaxation of a slab in our DFT code (64 atoms): 27 s on 16 vCPUs (AMD EPYC).", "rev-vdW-DF2 single point on a slab in our DFT code, with a search for lower electronic states, 3 runs (64 to 77 atoms): 21 to 1,632 s each on 16 vCPUs (AMD EPYC, Intel Xeon).", "r²SCAN+rVV10 single point on a slab in our DFT code, with a search for lower electronic states, 2 runs (64 to 77 atoms): 103 to 430 s each on 16 vCPUs (AMD EPYC, Intel Xeon).", "optB88-vdW single point on a slab in our DFT code, with a search for lower electronic states, 2 runs (64 to 77 atoms): 43 to 202 s each on 16 vCPUs (AMD EPYC, Intel Xeon).", "RPBE single point on a slab in our DFT code, with a search for lower electronic states, 2 runs (64 to 77 atoms): 26 to 38 s each on 16 vCPUs (AMD EPYC).", "searches for saddles and their ends with a learned potential, and not DFT (77 atoms): 14 s on one shared H100.", "rev-vdW-DF2 force constants of an adsorbate by finite differences in our DFT code, 3 runs (77 atoms): 444 to 980 s each on 16 vCPUs (AMD EPYC, Intel Xeon)."]}